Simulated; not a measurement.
{"formula": "RbRuF6", "space_group": "R-3m", "property": "Mössbauer parameters", "of": {"nucleus": "99Ru"}, "method": {"name": "r²SCAN", "program": "dft", "known_error": "In our tests its isomer shifts missed 11 measured ones by 0.06 mm/s on average, of a range of 1.9."}, "notes": ["The parameters are for atoms at rest. Velocities are for the γ ray of 89.4 keV. The coupling is eQVzz, for the excited level's tabulated quadrupole moment Q of +231 mb (Stone, IAEA, INDC(NDS)-0833, 2021).", "The hyperfine field rests on the calculated magnetic order, leaves out its orbital and dipolar parts, which can be as large, and isn't given as a value. In our tests on two oxides, with parallel spins, it was 0.9 and 2.9 times the measured one.", "The isomer shift is against Ru metal, from the density at the nucleus by a straight line that is fitted to the measured shifts of 11 sites. Four of those are complex ions, which we calculated in salts of our own choice. We haven't compared this nucleus's calculated couplings with measured ones.", "The gradients are those of the magnetic state, whose order, uneven filling of the orbitals or slight distortion can give a site a gradient or an asymmetry that the structure's symmetry forbids.", "The gradient at Ru depends on how its open d shell is filled, which spin–orbit coupling, left out here, can change. In our tests on four salts of Fe with nearly degenerate d orbitals, the splittings were mostly 1.6 to 3 times too large.", "The remaining notes are on the crystal's structure and ground state.", "r²SCAN can choose the wrong magnetic order, or give one to a crystal that really has none."], "caution": "The crystal's structure or ground state is in some doubt; see the notes after the results.", "values": {"sites": {"Ru": {"isomer_shift_mm_per_s": 0.08, "quadrupole_coupling_mm_per_s": -0.05, "Vzz_1e21_V_per_m2": -0.62, "asymmetry": 0, "Vzz_axis": "along c", "contact_hyperfine_field_T": null}}}, "structure": {"cell": {"a": 7.708, "c": 7.566}, "sites": [["Rb", "3a", 0, 0, 0], ["Ru", "3b", 0, 0, 0.5], ["F", "18h", 0.113, 0.887, 0.6456]], "relaxed_in": "r²SCAN", "starting_structure": "a calculated one from the Materials Project"}, "ground_state": {"method": "r²SCAN", "program": "dft", "energy_above_hull_meV_per_atom": 0, "magnetic_order": "antiferromagnetic"}, "notes_on_the_results": {"notes": ["At Ru the calculation gives a contact hyperfine field of size 57.0 T.", "By Löwdin's projections, Ru's d orbitals hold 5.57 electrons, and dxy + dx²−y² − (dxz + dyz)/2 − dz² is +0.01, with z along the axis of Vzz. These counts move charge from anions to cations, so they compare only between sites with like neighbours, and to about 0.03 electron. A positive imbalance makes Vzz more positive, but uneven p orbitals, which aren't counted, often outweigh it.", "The remaining notes are on the crystal's structure and ground state.", "Without a U, the gap in r²SCAN of a compound with moments on an open d shell can be several times too narrow.", "The ground state leaves out spin–orbit coupling, which is strong on Ru, and can change or remove the moments, and with them the order and any gap."]}, "run_times": {"this_property": ["r²SCAN single point with electric field gradients (16 atoms, 175 k-points, spin-polarised): 12 s on 16 vCPUs (AMD EPYC).", "r²SCAN single point (16 atoms, 175 k-points, spin-polarised): 10 s on 16 vCPUs (AMD EPYC).", "Together these used 5.9 vCPU-minutes."]}}